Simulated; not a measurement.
{"formula": "Sr6Si2NCl", "space_group": "Fm-3m", "property": "relaxed structure and formation energy", "method": {"name": "r²SCAN+rVV10", "program": "dft"}, "notes": ["A learned potential took the relaxation's first steps, and DFT finished it. No distortion of lower symmetry was looked for, except any that an order of spins or orbitals brings, so the crystal may be unstable against one.", "The hull is built from a list of measured and predicted phases of these elements, in the same method. Most of those were relaxed by a learned potential and then loosely by DFT, which in a few left the potential's cell as it was.", "Our list of phases has no other structure of this formula, so none was compared."], "caution": "Some of these results are doubtful; see the notes after them.", "values": {"formation_energy_eV_per_atom": -0.835, "energy_above_hull_meV_per_atom": 153, "cohesive_energy_eV_per_atom": 3.58, "band_gap_eV": 0.29, "gap_is_direct": true, "least_direct_gap_eV": 0.29, "density_g_per_cm3": 3.53, "volume_Å3_per_atom": 29.69, "magnetic_order": "none", "dimensions_of_bonding": 3, "is_polar": false, "nearest_neighbours_Å": {"Sr–N": 2.48, "Sr–Cl": 2.82, "Sr–Si": 3.75}, "neighbours": {"Sr": "1 N at 2.48 Å, 1 Cl at 2.82 Å (N–Sr–Cl 180°), 4 Sr at 3.50 Å and 4 Si at 3.75 Å", "Si": "12 Sr at 3.75 Å [cuboctahedron]", "N": "6 Sr at 2.48 Å [NSr₆ octahedron]", "Cl": "6 Sr at 2.82 Å [ClSr₆ octahedron]"}, "lowest_mixture_of_other_formulas": [{"formula": "Sr2Si", "space_group": "Pnma", "share_of_atoms": 0.6, "formation_energy_eV_per_atom": -0.48, "structure_is_from": "the Materials Project"}, {"formula": "Sr2NCl", "space_group": "R-3m", "share_of_atoms": 0.4, "formation_energy_eV_per_atom": -1.751, "structure_is_from": "the Materials Project"}], "energy_above_that_mixture_meV_per_atom": 153}, "structure": {"cell": {"a": 10.59}, "sites": [["Sr", "24e", 0.2339, 0, 0], ["Si", "8c", 0.25, 0.25, 0.25], ["N", "4a", 0, 0, 0], ["Cl", "4b", 0.5, 0.5, 0.5]], "relaxed_in": "r²SCAN+rVV10", "before_relaxation": {"source": "a guess, made by putting other elements into a known structure and scaling its cell", "space_group": "Fm-3m", "cell": {"a": 10.631}, "sites": [["Sr", "24e", 0.2415, 0, 0], ["Si", "8c", 0.25, 0.25, 0.25], ["N", "4a", 0, 0, 0], ["Cl", "4b", 0.5, 0.5, 0.5]]}}, "notes_on_the_results": {"notes": ["With a gap as narrow as this crystal's, r²SCAN+rVV10 can put the wrong valley lowest, as it does in Ge.", "The formation energy is relative to fcc Sr (ferromagnetic in r²SCAN+rVV10, unlike the real metal; the moments lower that metal by about 8 meV per Sr atom), diamond Si, N₂ molecules and Cl₂ molecules.", "No moments survive from a start with parallel spins.", "The band gap is direct, at Γ.", "In r²SCAN+rVV10, a gap as narrow as this crystal's is often half the real one, or less."], "on_the_method": {"known_error": "On compounds with a large volume per atom in our tests, it missed measured formation enthalpies by 0.06 eV per atom and volumes by 1.7% on average. Its competing phases and elements may have used any of our builds. Put on one zero, their energies agreed within 0.13 meV per atom in nine of ten, but about one magnetic run in fifty ended in another state."}}, "run_times": {"relaxation_and_ground_state": ["The learned potential PET-MAD, first guess at the structure, which DFT may not use (10 atoms): 9 s on 4 vCPUs (AMD EPYC).", "r²SCAN+rVV10 single point, 3 runs (10 atoms): from 9 s (3×3×3 k-mesh, spin-polarised) to 14 s (4×4×4 k-mesh, spin-polarised, light settings) on 4 vCPUs (Intel Xeon), summing to 33 s.", "r²SCAN+rVV10 relaxation (10 atoms, 4×4×4 k-mesh, 5 steps): 12 s on 4 vCPUs (Intel Xeon).", "r²SCAN+rVV10 relaxation (10 atoms, 5×5×5 k-mesh, 2 steps): 9 s on 16 vCPUs (Intel Xeon).", "r²SCAN+rVV10 single point with band energies, 4 runs (10 atoms, 5×5×5 k-mesh): from 8 s (bands at 2 k-points) to 20 s (bands at 32 k-points) on 4 vCPUs (Intel Xeon), summing to 46 s.", "Together these used 9.1 vCPU-minutes."]}}